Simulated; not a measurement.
{"formula": "Cu3PSe2S2", "space_group": "Pmn2_1", "property": "point defect", "of": {"defect": "F on Se's site", "site": ["Se", "2a", 0, 0.8241, 0.1311]}, "method": {"name": "r²SCAN supercell at one k-point, searched from several starting structures in PBEsol, corrected for its size, and set against HSE06's band edges", "program": "VASP 6.6.1, with our DFT code for the band edges and the permittivity, and pydefect 0.10.1 for the correction"}, "notes": ["Charges from +1 to −1 were calculated, in a supercell of 64 atoms whose images lie 11.6 Å apart. There, at one mean-value k-point, away from Γ, VASP relaxed eleven defect structures with PBEsol, and then, with r²SCAN, the best at each charge that the defect held. A relaxation stops, often at its first step in the second functional, once it is predicted to gain under 4 meV more in the first or 8 meV in the second, and that gain is counted. One that runs out of steps may have up to 50 meV left. The size correction (after Kumagai and Oba) uses a static permittivity of 11.4 to 11.8 by axis. Of two sites it is on the one that is lowest at a charge of +1, by 0.08 eV in PBEsol. Its other charges were started only there, and on another site its levels may differ.", "F₂ is taken as no richer than at 1000 K and 1 bar, and all else is at 0 K.", "Only the nearest neighbours are listed, so longer bonds may be left out.", "The remaining notes are on the crystal's structure and ground state.", "r²SCAN puts Cu's and Ag's filled d levels too high, so such a compound's gap is typically 0.6 to 1.1 eV too narrow, and can close."], "caution": "Some of these results are doubtful; see the notes after them.", "structure": {"cell": {"a": 7.371, "b": 6.509, "c": 6.238}, "sites": [["Cu", "2a", 0, 0.1721, 0], ["Cu", "4b", 0.2476, 0.3406, 0.4621], ["P", "2a", 0, 0.8188, 0.492], ["Se", "2a", 0, 0.1435, 0.6127], ["Se", "2a", 0, 0.8241, 0.1311], ["S", "4b", 0.2348, 0.6623, 0.6016]], "relaxed_in": "r²SCAN", "starting_structure": "a calculated one from the Materials Project"}, "values": {"host_band_gap_eV": 1.57, "stable_charges": null, "transition_levels": [{"charges": "0/-1", "above_valence_band_eV": null, "below_conduction_band_eV": null}], "formation_energy_with_fermi_level_at_valence_band_top_eV": {"0": null, "-1": 1.83}, "formation_energy_with_fermi_level_in_mid_gap_eV": null, "growth_for_these_energies": {"favours_the_defect": "most", "chemical_potentials_from_elements_at_0_K_eV": {"F": -3.32, "Se": -0.26}, "in_equilibrium_with": ["the phases into which the crystal would decompose, in its place", "solid Cu₃PS₄ from the Materials Project", "solid Cu₃PSe₃S from our own calculations", "solid CuP₂ from the Materials Project", "solid Cu₃Se₂ from the Materials Project", "solid PF₅ from the Materials Project"]}}, "ground_state": {"method": "r²SCAN", "program": "our DFT code", "energy_above_hull_meV_per_atom": 19, "magnetic_order": "none"}, "notes_on_the_results": {"notes": ["Aligned by the mean electrostatic potential, HSE06's valence-band top lies 0.56 eV below r²SCAN's, and its conduction-band bottom 0.20 eV above r²SCAN's, whose gap is 0.81 eV with the supercell's settings. Unless it is said below, a deep level stays put while those edges move, so its depth changes by that edge's shift.", "At a charge of −1, it has 3 Cu at 2.09 to 2.14 Å, where Se had 1 P at 2.25 Å and 3 Cu at 2.40 Å (of which 1 P is now 2.90 Å away), and lies 0.8 Å off the site.", "These energies put the crystal 19 meV per atom above its competing phases of other formulas, which is within the functional's error, so it is taken as level with them, which narrows the chemical potentials' range or fixes them.", "By a count of its electrons it could be a donor, but no run at a positive charge gave a state that is counted. r²SCAN's valence band lies above HSE06's, and may cover a donor level. So any level near that band may be wrong, and a positive charge may be stable. The hole at a charge of 0 may then be deep, so that charge's energy and levels aren't settled. That charge may be the lowest in mid-gap, so the energy there isn't settled.", "These numbers aren't settled, and are only for information. The charges that came out stable are 0 and −1. With the Fermi level at the valence-band top, the formation energy came out at 1.77 eV at a charge of 0. Counted from the valence-band top, the runs put the level (0/−1) at 0.06 eV. In mid-gap the formation energy came out at 1.05 eV."], "on_the_method": {"known_error": "Twenty donors' levels were 0.15 eV from measured ones on average, but the seven deeper than 0.1 eV were 0.4 off and the worst 1.4; formation energies were 0.5 eV off for Schottky and Frenkel pairs, nearly all in halides, and a like calculation of neutral oxygen vacancies was 0.8 eV off."}}, "run_times": {"this_property": ["Our DFT code, r²SCAN single point (16 atoms, 36 k-points): 16 s on 4 vCPUs (Intel Xeon Platinum 8488C).", "Our DFT code, HSE06 single point with band energies (16 atoms, 54 k-points, bands at 3 k-points): 4.8 min on 16 vCPUs (Intel Xeon).", "Our DFT code, r²SCAN single point with band energies (16 atoms, 64 k-points, bands at 4 k-points): 5 s on 16 vCPUs (AMD EPYC).", "Our DFT code, r²SCAN DFPT Γ-point phonons, permittivity and Born charges with their ground state (16 atoms, 96 k-points, 504-point k-mesh for the density and further k-points of its own for the field's response): 4.5 min on 16 vCPUs (AMD EPYC).", "pydefect, finite-size charge corrections, 10 runs: 2 to 3 s each on 4 vCPUs, summing to 21 s.", "Its runs, timed or not, include those on the perfect crystal, and any on an element, but not those behind its hull of competing phases."]}}